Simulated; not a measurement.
{"formula": "BaSr2PbO5", "space_group": "Immm", "property": "relaxed structure and formation energy", "method": {"name": "r²SCAN", "program": "dft", "known_error": "On oxides and halides in our tests, it missed measured formation enthalpies by 0.07 eV per atom and volumes by 1% on average. Its competing phases and elements may have used any of our builds. Put on one zero, their energies agreed within 0.13 meV per atom in nine of ten, but about one magnetic run in fifty ended in another state."}, "notes": ["A learned potential took the relaxation's first steps, and DFT finished it. No distortion of lower symmetry was looked for, except any that an order of spins or orbitals brings, so the crystal may be unstable against one.", "The values with spin–orbit coupling rest on a further run, with no atom moved. All the others leave it out. In our tests on four compounds of Pb, formation energies lay 0.12 eV per atom below measured enthalpies on average without the coupling, and 0.03 below with it.", "The hull is built from a list of measured and predicted phases of these elements, in the same method. Most of those were relaxed by a learned potential and then loosely by DFT, which in a few left the potential's cell as it was.", "Without spin–orbit coupling, which lowers free atoms of Tl, Pb, Bi and Po, the cohesive energy is too high.", "A label such as O1 counts that element's sites, in the structure's order.", "The formation energy is relative to bcc Ba, fcc Sr (ferromagnetic in r²SCAN, unlike the real metal; the moments lower that metal by about 8 meV per Sr atom), fcc Pb and O₂ molecules.", "Our list of phases has no other structure of this formula, so none was compared.", "The gap in r²SCAN is typically 20 to 30% too narrow, by our tests."], "values": {"formation_energy_eV_per_atom": -2.36, "energy_above_hull_meV_per_atom": 47, "cohesive_energy_eV_per_atom": 4.88, "band_gap_eV": 2.19, "gap_is_direct": false, "least_direct_gap_eV": 2.29, "density_g_per_cm3": 6.47, "volume_Å3_per_atom": 17.09, "magnetic_order": "none", "formation_energy_with_spin_orbit_eV_per_atom": -2.334, "band_gap_with_spin_orbit_eV": 2.2, "least_direct_gap_with_spin_orbit_eV": 2.31, "dimensions_of_bonding": 3, "is_polar": false, "nearest_neighbours_Å": {"Pb–O": 2.09, "Sr–O": 2.42, "Ba–O": 3.06}, "neighbours": {"Ba": "10 O at 3.06 Å", "Sr": "7 O (2 at 2.42, 1 at 2.58 and 4 at 2.75 Å)", "Pb": "6 O (2 at 2.09 and 4 at 2.19 Å) [PbO₆ octahedron, angles 86 to 94°]", "O1": "2 Pb at 2.09 Å (180° apart), 2 Sr at 2.58 Å and 2 Ba at 3.06 Å", "O2": "1 Pb at 2.19 Å, 3 Sr (1 at 2.42 and 2 at 2.75 Å) and 2 Ba at 3.06 Å"}, "shortest_distances_of_other_pairs_Å": {"Sr–Pb": 3.32, "Ba–Pb": 3.71, "Sr–Sr": 3.8}, "lowest_mixture_of_other_formulas": [{"formula": "Ba2PbO4", "space_group": "I4/mmm", "share_of_atoms": 0.389, "formation_energy_eV_per_atom": -2.217, "structure_is_from": "the Materials Project"}, {"formula": "Sr2PbO4", "space_group": "Pbam", "share_of_atoms": 0.389, "formation_energy_eV_per_atom": -2.272, "structure_is_from": "the Materials Project"}, {"formula": "SrO", "space_group": "Fm-3m", "share_of_atoms": 0.222, "formation_energy_eV_per_atom": -2.976, "structure_is_from": "the Materials Project"}], "energy_above_that_mixture_meV_per_atom": 47}, "structure": {"cell": {"a": 4.177, "b": 6.121, "c": 12.033}, "sites": [["Ba", "2a", 0, 0, 0], ["Sr", "4j", 0.5, 0, 0.2857], ["Pb", "2c", 0.5, 0.5, 0], ["O", "2d", 0.5, 0, 0.5], ["O", "8l", 0, 0.2435, 0.3669]], "relaxed_in": "r²SCAN", "before_relaxation": {"source": "a calculated one from the Alexandria database", "space_group": "Immm", "cell": {"a": 4.235, "b": 6.194, "c": 12.148}, "sites": [["Ba", "2a", 0, 0, 0], ["Sr", "4j", 0.5, 0, 0.2856], ["Pb", "2c", 0.5, 0.5, 0], ["O", "2d", 0.5, 0, 0.5], ["O", "8l", 0, 0.2438, 0.3662]]}}, "notes_on_the_results": {"notes": ["Through its 10 O, Ba shares faces with 2 Ba, 4 Sr and 4 Pb, edges with 4 Sr, and corners with 2 Ba and 8 Sr. Through its 7 O, Sr shares faces with 2 Ba and 2 Pb, edges with 2 Ba and 6 Sr, and corners with 4 Ba, 1 Sr and 2 Pb. Through its 6 O, Pb shares faces with 4 Ba and 4 Sr, and corners with 4 Sr and 2 Pb (Pb–O–Pb 180°).", "No moments survive from a start with parallel spins.", "The band gap is indirect, from a point near k = (0.26, 0, 1) to Γ. The least direct gap lies at Γ. Here k is in the reciprocal axes of the conventional cell."]}, "run_times": {"relaxation_and_ground_state": ["The learned potential PET-MAD, first guess at the structure, which DFT may not use (9 atoms): 16 s on 4 vCPUs (Intel Xeon).", "r²SCAN single point, 3 runs (9 atoms): from 8 s (48 k-points) to 13 s (72 k-points, spin-polarised) on 4 vCPUs (Intel Xeon), summing to 30 s.", "r²SCAN relaxation (9 atoms, 72 k-points, 4 steps): 15 s on 4 vCPUs (Intel Xeon).", "r²SCAN single point with band energies, 3 runs (9 atoms, 72 k-points): from 5 s (bands at 10 k-points) to 10 s (bands at 80 k-points) on 4 vCPUs (Intel Xeon), summing to 22 s.", "r²SCAN+SOC single point with band energies (9 atoms, 48 k-points, bands at 11 k-points): 10 s on 4 vCPUs (Intel Xeon).", "Together these used 6.2 vCPU-minutes."]}}